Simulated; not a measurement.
{"material": "amorphous B₀.₇Si₀.₃O₁.₆₅ on 4H-SiC", "family": "amorphous insulators on GaN and silicon carbide", "design": {"channel": "4H-SiC", "host": "B", "guest": "Si", "share": 0.3, "nitrogen": 0}, "what": "one periodic stack of amorphous B₀.₇Si₀.₃O₁.₆₅ and 4H-SiC(0001), with two interfaces", "formula": "B30C120H24O83Si133", "method": "Quenched from the melt with the learned potential PET-MAD, and partly relaxed in r²SCAN with the channel's inner planes held. The barriers use this stack's line-up, HSE06 edges for the channel, and dielectric-dependent PBE0 edges for the vibrating glass. The channel is two mirrored halves, whose backs are capped with hydrogen and face each other across a gap.", "check_against_measurements": {"summary": "Barriers for holes were compared with 18 photoemission values from three groups, mostly of simple oxides on GaN. A change of insulator within one group's values was 0.63 eV off, against 1.03 eV for predicting no change, but among the metal oxides alone it was hardly better than predicting no change. Barriers for electrons failed the same check (1.6 eV off, no better than no change), and oxynitrides, the interface's own dipole and the other properties are unchecked.", "properties": {"barrier for holes": {"bar": "missed, with an error in a change of 0.63 eV, where 0.5 was allowed and predicting no change gives 1.03", "least_change_taken_as_resolved": "0.65 eV"}}, "failed": {"barrier for electrons": "an error in a change of 1.63 eV, against a bar of 0.50 and 1.60 for predicting no change"}}, "known_limit": "Against 12 measured cases on GaN and SiC, ten of this method's conduction edges were within about 0.8 eV, as often high as low. MgO's was about 3 eV too low, and that of an oxide of Al and Ti 1.5 eV too high. So a change in the barrier for electrons between insulators was no better than predicting none.", "caveats": ["By our own rule, a cell is partly crystallised if its cations' strongest Bragg peak is over half a perfect crystal's. Glassy ones have 0.15 to 0.4 of it, and some lie between.", "The hybrid's gaps of these glasses can miss those of real films by about 2 eV either way. Silica's is 9.9 eV against a measured 8.9 (Afanas'ev and Stesmans, 2000), and MgO's barriers on GaN are 2.3 eV for holes and 0.1 for electrons, against a measured 1.2 and 2.8 (Supardan and colleagues, 2019)."], "quench_ps": 13.8, "partly_crystallised": false, "strongest_bragg_peak_of_the_cations": 0.188, "barriers_ev": {"electrons": 3.41, "holes": 3.661}, "r2scan_gap_at_one_k_point_ev": 3.142, "largest_force_left_ev_angstrom": 0.053, "structure_from_learned_potential": {"lattice_angstrom": [[9.228, 5.328, 0.0], [-9.228, 5.328, 0.0], [0.0, 0.0, 46.628]], "sites_fractional": [["Si", 0.9951, 0.5036, 0.5891], ["Si", 0.1667, 0.8367, 0.5874], ["Si", 0.0014, 0.0014, 0.584], ["Si", 0.171, 0.339, 0.5886], ["Si", 0.3365, 0.6736, 0.5893], ["Si", 0.3298, 0.1659, 0.5873], ["Si", 0.5021, 0.5041, 0.5877], ["Si", 0.6732, 0.8409, 0.5881], ["Si", 0.5031, 0.0065, 0.586], ["Si", 0.6646, 0.3274, 0.5876], ["Si", 0.8345, 0.6657, 0.5866], ["Si", 0.834, 0.1617, 0.5885], ["C", 0.1663, 0.6683, 0.5758], ["C", 0.3331, 0.0015, 0.5735], ["C", 0.1683, 0.1721, 0.5733], ["C", 0.3355, 0.5059, 0.5748], ["C", 0.5031, 0.8372, 0.575], ["C", 0.499, 0.3331, 0.5753], ["C", 0.6691, 0.6711, 0.5749], ["C", 0.8356, 0.0017, 0.5727], ["C", 0.6718, 0.1678, 0.5732], ["C", 0.829, 0.4967, 0.5738], ["C", 0.0003, 0.8325, 0.5728], ["C", 0.9999, 0.3359, 0.5768], ["Si", 0.1666, 0.6668, 0.5344], ["Si", 0.333, 0.0002, 0.5334], ["Si", 0.1674, 0.1683, 0.5332], ["Si", 0.3336, 0.5013, 0.5341], ["Si", 0.5005, 0.8336, 0.5341], ["Si", 0.4996, 0.3331, 0.5341], ["Si", 0.6671, 0.6677, 0.534], ["Si", 0.8331, 0.0002, 0.533], ["Si", 0.6682, 0.1671, 0.5333], ["Si", 0.8324, 0.4988, 0.5336], ["Si", 0.0, 0.8327, 0.533], ["Si", 0.9997, 0.3338, 0.5347], ["C", 0.1667, 0.5, 0.5203], ["C", 0.3333, 0.8333, 0.5203], ["C", 0.1667, 1.0, 0.5203], ["C", 0.3333, 0.3333, 0.5203], ["C", 0.5, 0.6667, 0.5203], ["C", 0.5, 0.1667, 0.5203], ["C", 0.6667, 0.5, 0.5203], ["C", 0.8333, 0.8333, 0.5203], ["C", 0.6667, 1.0, 0.5203], ["C", 0.8333, 0.3333, 0.5203], ["C", 0.0, 0.6667, 0.5203], ["C", 0.0, 0.1667, 0.5203], ["Si", 0.1667, 0.5, 0.4797], ["Si", 0.3333, 0.8333, 0.4797], ["Si", 0.1667, 1.0, 0.4797], ["Si", 0.3333, 0.3333, 0.4797], ["Si", 0.5, 0.6667, 0.4797], ["Si", 0.5, 0.1667, 0.4797], ["Si", 0.6667, 0.5, 0.4797], ["Si", 0.8333, 0.8333, 0.4797], ["Si", 0.6667, 1.0, 0.4797], ["Si", 0.8333, 0.3333, 0.4797], ["Si", 0.0, 0.6667, 0.4797], ["Si", 0.0, 0.1667, 0.4797], ["C", 0.1667, 0.6667, 0.4662], ["C", 0.3333, 0.0, 0.4662], ["C", 0.1667, 0.1667, 0.4662], ["C", 0.3333, 0.5, 0.4662], ["C", 0.5, 0.8333, 0.4662], ["C", 0.5, 0.3333, 0.4662], ["C", 0.6667, 0.6667, 0.4662], ["C", 0.8333, 0.0, 0.4662], ["C", 0.6667, 0.1667, 0.4662], ["C", 0.8333, 0.5, 0.4662], ["C", 0.0, 0.8333, 0.4662], ["C", 0.0, 0.3333, 0.4662], ["Si", 0.1667, 0.6667, 0.4257], ["Si", 0.3333, 0.0, 0.4257], ["Si", 0.1667, 0.1667, 0.4257], ["Si", 0.3333, 0.5, 0.4257], ["Si", 0.5, 0.8333, 0.4257], ["Si", 0.5, 0.3333, 0.4257], ["Si", 0.6667, 0.6667, 0.4257], ["Si", 0.8333, 0.0, 0.4257], ["Si", 0.6667, 0.1667, 0.4257], ["Si", 0.8333, 0.5, 0.4257], ["Si", 0.0, 0.8333, 0.4257], ["Si", 0.0, 0.3333, 0.4257], ["C", 1.0, 0.5, 0.4123], ["C", 0.1667, 0.8333, 0.4123], ["C", 0.0, 0.0, 0.4123], ["C", 0.1667, 0.3333, 0.4123], ["C", 0.3333, 0.6667, 0.4123], ["C", 0.3333, 0.1667, 0.4123], ["C", 0.5, 0.5, 0.4123], ["C", 0.6667, 0.8333, 0.4123], ["C", 0.5, 1.0, 0.4123], ["C", 0.6667, 0.3333, 0.4123], ["C", 0.8333, 0.6667, 0.4123], ["C", 0.8333, 0.1667, 0.4123], ["Si", 1.0, 0.5, 0.3717], ["Si", 0.1667, 0.8333, 0.3717], ["Si", 0.0, 0.0, 0.3717], ["Si", 0.1667, 0.3333, 0.3717], ["Si", 0.3333, 0.6667, 0.3717], ["Si", 0.3333, 0.1667, 0.3717], ["Si", 0.5, 0.5, 0.3717], ["Si", 0.6667, 0.8333, 0.3717], ["Si", 0.5, 1.0, 0.3717], ["Si", 0.6667, 0.3333, 0.3717], ["Si", 0.8333, 0.6667, 0.3717], ["Si", 0.8333, 0.1667, 0.3717], ["C", 0.1667, 0.6667, 0.3582], ["C", 0.3333, 0.0, 0.3582], ["C", 0.1667, 0.1667, 0.3582], ["C", 0.3333, 0.5, 0.3582], ["C", 0.5, 0.8333, 0.3582], ["C", 0.5, 0.3333, 0.3582], ["C", 0.6667, 0.6667, 0.3582], ["C", 0.8333, 0.0, 0.3582], ["C", 0.6667, 0.1667, 0.3582], ["C", 0.8333, 0.5, 0.3582], ["C", 0.0, 0.8333, 0.3582], ["C", 0.0, 0.3333, 0.3582], ["H", 0.1667, 0.6667, 0.3353], ["H", 0.3333, 0.0, 0.3353], ["H", 0.1667, 0.1667, 0.3353], ["H", 0.3333, 0.5, 0.3353], ["H", 0.5, 0.8333, 0.3353], ["H", 0.5, 0.3333, 0.3353], ["H", 0.6667, 0.6667, 0.3353], ["H", 0.8333, 0.0, 0.3353], ["H", 0.6667, 0.1667, 0.3353], ["H", 0.8333, 0.5, 0.3353], ["H", 0.0, 0.8333, 0.3353], ["H", 0.0, 0.3333, 0.3353], ["Si", 0.9978, 0.4965, 0.0001], ["Si", 0.1657, 0.8328, 0.0017], ["Si", 0.9951, 0.9935, 0.9995], ["Si", 0.1564, 0.3299, 0.9999], ["Si", 0.3291, 0.6737, 0.0008], ["Si", 0.3322, 0.1726, 0.9993], ["Si", 0.493, 0.4954, 0.9993], ["Si", 0.6608, 0.83, 0.0006], ["Si", 0.5024, 0.0075, 0.0004], ["Si", 0.664, 0.3351, 0.9989], ["Si", 0.8358, 0.6719, 0.9993], ["Si", 0.8226, 0.1611, 0.0014], ["C", 0.1612, 0.6645, 0.0148], ["C", 0.3326, 0.004, 0.0125], ["C", 0.1619, 0.1652, 0.0124], ["C", 0.3278, 0.5011, 0.0121], ["C", 0.4982, 0.8369, 0.0139], ["C", 0.4989, 0.3342, 0.0136], ["C", 0.663, 0.663, 0.0125], ["C", 0.8301, 0.9966, 0.0134], ["C", 0.6641, 0.1716, 0.0148], ["C", 0.832, 0.5016, 0.0117], ["C", 1.0, 0.8335, 0.0145], ["C", 0.9927, 0.3292, 0.0141], ["Si", 0.1654, 0.6659, 0.0546], ["Si", 0.3336, 0.0013, 0.0537], ["Si", 0.1657, 0.1662, 0.0536], ["Si", 0.3324, 0.5003, 0.0535], ["Si", 0.4999, 0.8342, 0.0542], ["Si", 0.5002, 0.3333, 0.0539], ["Si", 0.6659, 0.6655, 0.0536], ["Si", 0.833, 0.9993, 0.054], ["Si", 0.6661, 0.168, 0.0545], ["Si", 0.833, 0.5003, 0.0534], ["Si", 0.9999, 0.8333, 0.0544], ["Si", 0.9988, 0.3326, 0.0543], ["C", 0.1667, 0.5, 0.0674], ["C", 0.3333, 0.8333, 0.0674], ["C", 0.1667, 1.0, 0.0674], ["C", 0.3333, 0.3333, 0.0674], ["C", 0.5, 0.6667, 0.0674], ["C", 0.5, 0.1667, 0.0674], ["C", 0.6667, 0.5, 0.0674], ["C", 0.8333, 0.8333, 0.0674], ["C", 0.6667, 1.0, 0.0674], ["C", 0.8333, 0.3333, 0.0674], ["C", 0.0, 0.6667, 0.0674], ["C", 0.0, 0.1667, 0.0674], ["Si", 0.1667, 0.5, 0.108], ["Si", 0.3333, 0.8333, 0.108], ["Si", 0.1667, 1.0, 0.108], ["Si", 0.3333, 0.3333, 0.108], ["Si", 0.5, 0.6667, 0.108], ["Si", 0.5, 0.1667, 0.108], ["Si", 0.6667, 0.5, 0.108], ["Si", 0.8333, 0.8333, 0.108], ["Si", 0.6667, 1.0, 0.108], ["Si", 0.8333, 0.3333, 0.108], ["Si", 0.0, 0.6667, 0.108], ["Si", 0.0, 0.1667, 0.108], ["C", 0.1667, 0.6667, 0.1215], ["C", 0.3333, 0.0, 0.1215], ["C", 0.1667, 0.1667, 0.1215], ["C", 0.3333, 0.5, 0.1215], ["C", 0.5, 0.8333, 0.1215], ["C", 0.5, 0.3333, 0.1215], ["C", 0.6667, 0.6667, 0.1215], ["C", 0.8333, 0.0, 0.1215], ["C", 0.6667, 0.1667, 0.1215], ["C", 0.8333, 0.5, 0.1215], ["C", 0.0, 0.8333, 0.1215], ["C", 0.0, 0.3333, 0.1215], ["Si", 0.1667, 0.6667, 0.162], ["Si", 0.3333, 0.0, 0.162], ["Si", 0.1667, 0.1667, 0.162], ["Si", 0.3333, 0.5, 0.162], ["Si", 0.5, 0.8333, 0.162], ["Si", 0.5, 0.3333, 0.162], ["Si", 0.6667, 0.6667, 0.162], ["Si", 0.8333, 0.0, 0.162], ["Si", 0.6667, 0.1667, 0.162], ["Si", 0.8333, 0.5, 0.162], ["Si", 0.0, 0.8333, 0.162], ["Si", 0.0, 0.3333, 0.162], ["C", 1.0, 0.5, 0.1754], ["C", 0.1667, 0.8333, 0.1754], ["C", 0.0, 0.0, 0.1754], ["C", 0.1667, 0.3333, 0.1754], ["C", 0.3333, 0.6667, 0.1754], ["C", 0.3333, 0.1667, 0.1754], ["C", 0.5, 0.5, 0.1754], ["C", 0.6667, 0.8333, 0.1754], ["C", 0.5, 1.0, 0.1754], ["C", 0.6667, 0.3333, 0.1754], ["C", 0.8333, 0.6667, 0.1754], ["C", 0.8333, 0.1667, 0.1754], ["Si", 1.0, 0.5, 0.216], ["Si", 0.1667, 0.8333, 0.216], ["Si", 0.0, 0.0, 0.216], ["Si", 0.1667, 0.3333, 0.216], ["Si", 0.3333, 0.6667, 0.216], ["Si", 0.3333, 0.1667, 0.216], ["Si", 0.5, 0.5, 0.216], ["Si", 0.6667, 0.8333, 0.216], ["Si", 0.5, 1.0, 0.216], ["Si", 0.6667, 0.3333, 0.216], ["Si", 0.8333, 0.6667, 0.216], ["Si", 0.8333, 0.1667, 0.216], ["C", 0.1667, 0.6667, 0.2295], ["C", 0.3333, 0.0, 0.2295], ["C", 0.1667, 0.1667, 0.2295], ["C", 0.3333, 0.5, 0.2295], ["C", 0.5, 0.8333, 0.2295], ["C", 0.5, 0.3333, 0.2295], ["C", 0.6667, 0.6667, 0.2295], ["C", 0.8333, 0.0, 0.2295], ["C", 0.6667, 0.1667, 0.2295], ["C", 0.8333, 0.5, 0.2295], ["C", 0.0, 0.8333, 0.2295], ["C", 0.0, 0.3333, 0.2295], ["H", 0.1667, 0.6667, 0.2525], ["H", 0.3333, 0.0, 0.2525], ["H", 0.1667, 0.1667, 0.2525], ["H", 0.3333, 0.5, 0.2525], ["H", 0.5, 0.8333, 0.2525], ["H", 0.5, 0.3333, 0.2525], ["H", 0.6667, 0.6667, 0.2525], ["H", 0.8333, 0.0, 0.2525], ["H", 0.6667, 0.1667, 0.2525], ["H", 0.8333, 0.5, 0.2525], ["H", 0.0, 0.8333, 0.2525], ["H", 0.0, 0.3333, 0.2525], ["O", 0.112, 0.3317, 0.8143], ["Si", 0.0082, 0.072, 0.6779], ["O", 0.4916, 0.6638, 0.6653], ["O", 0.9484, 0.8324, 0.9207], ["O", 0.622, 0.3772, 0.9129], ["B", 0.9333, 0.8309, 0.9499], ["O", 0.0624, 0.7756, 0.8505], ["B", 0.8056, 0.2134, 0.9101], ["O", 0.1106, 0.002, 0.6671], ["O", 0.4196, 0.245, 0.8708], ["B", 0.897, 0.577, 0.6367], ["O", 0.9381, 0.2869, 0.9222], ["O", 0.0065, 0.4821, 0.9648], ["O", 0.8457, 0.9907, 0.6639], ["B", 0.5117, 0.6016, 0.7471], ["B", 0.1523, 0.0945, 0.7255], ["B", 0.4814, 0.157, 0.81], ["O", 0.9833, 0.9616, 0.9646], ["O", 0.0369, 0.6974, 0.7562], ["B", 0.9882, 0.7799, 0.8269], ["O", 0.188, 0.494, 0.9225], ["O", 0.5375, 0.7715, 0.8636], ["Si", 0.3876, 0.8756, 0.7924], ["Si", 0.6093, 0.6678, 0.8604], ["O", 0.6004, 0.6488, 0.8257], ["O", 0.1894, 0.3526, 0.6231], ["B", 0.2492, 0.9341, 0.7083], ["Si", 0.1591, 0.6488, 0.7562], ["B", 0.3769, 0.334, 0.7435], ["O", 0.6237, 0.692, 0.7292], ["Si", 0.3809, 0.7223, 0.6582], ["O", 0.1304, 0.32, 0.9649], ["Si", 0.4832, 0.3698, 0.8953], ["O", 0.464, 0.05, 0.791], ["B", 0.709, 0.6351, 0.7224], ["O", 0.6497, 0.9736, 0.9311], ["O", 0.7558, 0.88, 0.7943], ["O", 0.512, 0.035, 0.6203], ["O", 0.0817, 0.2354, 0.6661], ["O", 0.5097, 0.512, 0.622], ["O", 0.8703, 0.5649, 0.6652], ["O", 0.3857, 0.0303, 0.6983], ["O", 0.1202, 0.5235, 0.7796], ["O", 0.8281, 0.1277, 0.6235], ["O", 0.3433, 0.6944, 0.624], ["O", 0.7256, 0.3785, 0.7712], ["Si", 0.4917, 0.5174, 0.6563], ["Si", 0.0609, 0.3933, 0.9442], ["B", 0.2635, 0.6362, 0.9167], ["O", 0.5251, 0.5171, 0.878], ["O", 0.9115, 0.0138, 0.8883], ["O", 0.6862, 0.2043, 0.9269], ["Si", 0.1799, 0.7238, 0.8419], ["O", 0.3003, 0.141, 0.6225], ["B", 0.467, 0.0172, 0.6772], ["O", 0.5256, 0.0328, 0.9658], ["O", 0.8689, 0.3525, 0.8071], ["O", 0.9434, 0.8787, 0.8221], ["O", 0.182, 0.9843, 0.7257], ["O", 0.2516, 0.8184, 0.8135], ["O", 0.7904, 0.1423, 0.9673], ["O", 0.3629, 0.1502, 0.8233], ["B", 0.7661, 0.586, 0.678], ["B", 0.107, 0.2536, 0.838], ["O", 0.2309, 0.6272, 0.6756], ["O", 0.8448, 0.6532, 0.6214], ["B", 0.6599, 0.8575, 0.9386], ["O", 0.8595, 0.7, 0.9645], ["O", 0.6185, 0.2678, 0.8155], ["O", 0.6999, 0.8684, 0.623], ["O", 0.66, 0.3448, 0.9633], ["B", 0.8744, 0.8644, 0.7961], ["O", 0.9651, 0.6821, 0.8049], ["Si", 0.1506, 0.9983, 0.6342], ["O", 0.2402, 0.2247, 0.738], ["Si", 0.5913, 0.7506, 0.8004], ["O", 0.6518, 0.2971, 0.6227], ["O", 0.4664, 0.4659, 0.9645], ["O", 0.3388, 0.2038, 0.9644], ["Si", 0.0444, 0.4381, 0.8089], ["O", 0.9187, 0.8223, 0.7721], ["O", 0.5649, 0.1481, 0.6647], ["B", 0.5797, 0.1623, 0.6359], ["O", 0.4842, 0.3119, 0.7553], ["O", 0.804, 0.6825, 0.6999], ["O", 0.316, 0.7023, 0.9665], ["O", 0.0135, 0.0001, 0.6187], ["O", 0.1645, 0.5893, 0.7245], ["O", 0.2191, 0.2341, 0.846], ["B", 0.9738, 0.7321, 0.7771], ["O", 0.6472, 0.8116, 0.9663], ["B", 0.4131, 0.7455, 0.8767], ["B", 0.3354, 0.2126, 0.8464], ["O", 0.692, 0.7879, 0.9182], ["O", 0.369, 0.3338, 0.9213], ["O", 0.9845, 0.2052, 0.8544], ["O", 0.9749, 0.5204, 0.6238], ["O", 0.1734, 0.8245, 0.9666], ["O", 0.3915, 0.6856, 0.9031], ["O", 0.3195, 0.7923, 0.7621], ["O", 0.3343, 0.3816, 0.6647], ["B", 0.7944, 0.9968, 0.6372], ["O", 0.6217, 0.504, 0.6706], ["O", 0.3079, 0.7681, 0.8651], ["O", 0.0254, 0.0721, 0.7122], ["O", 0.5093, 0.6371, 0.7747], ["O", 0.4993, 0.8302, 0.8057], ["O", 0.7, 0.5215, 0.738], ["B", 0.2032, 0.3246, 0.6514], ["O", 0.1819, 0.7924, 0.7006], ["O", 0.1011, 0.5513, 0.8359], ["O", 0.7886, 0.1492, 0.8848], ["O", 0.4051, 0.4708, 0.7372], ["O", 0.1614, 0.8588, 0.6228], ["O", 0.455, 0.889, 0.6686], ["B", 0.2345, 0.7552, 0.9528], ["B", 0.1911, 0.6694, 0.7001], ["B", 0.7377, 0.3311, 0.7978], ["O", 0.2139, 0.7292, 0.9245], ["B", 0.3894, 0.3348, 0.9501], ["O", 0.7775, 0.7446, 0.8709], ["B", 0.898, 0.121, 0.8756], ["B", 0.6549, 0.3145, 0.9347], ["Si", 0.8376, 0.8477, 0.899], ["B", 0.6324, 0.4026, 0.7551], ["B", 0.6575, 0.076, 0.951]]}, "structure_after_r2scan": {"lattice_angstrom": [[9.228, 5.328, 0.0], [-9.228, 5.328, 0.0], [0.0, 0.0, 46.628]], "sites_fractional": [["Si", 0.9972, 0.5019, 0.5887], ["Si", 0.1681, 0.8352, 0.5872], ["Si", 0.0025, 0.9998, 0.584], ["Si", 0.1726, 0.337, 0.5888], ["Si", 0.3387, 0.6717, 0.589], ["Si", 0.3308, 0.1644, 0.5871], ["Si", 0.5041, 0.5023, 0.5875], ["Si", 0.6749, 0.8397, 0.5882], ["Si", 0.5037, 0.0045, 0.5859], ["Si", 0.6651, 0.3254, 0.5878], ["Si", 0.836, 0.6641, 0.5867], ["Si", 0.8356, 0.1607, 0.5885], ["C", 0.1684, 0.6671, 0.5757], ["C", 0.3344, 0.0001, 0.5734], ["C", 0.1691, 0.1706, 0.5732], ["C", 0.337, 0.504, 0.5749], ["C", 0.5045, 0.836, 0.575], ["C", 0.5001, 0.3317, 0.5751], ["C", 0.6706, 0.6698, 0.5749], ["C", 0.8371, 0.0006, 0.5727], ["C", 0.6727, 0.1663, 0.5733], ["C", 0.83, 0.495, 0.5738], ["C", 0.0011, 0.831, 0.5728], ["C", 0.0018, 0.3345, 0.5769], ["Si", 0.167, 0.6667, 0.5343], ["Si", 0.3332, 0.9999, 0.5334], ["Si", 0.1675, 0.1682, 0.5333], ["Si", 0.3338, 0.5009, 0.5342], ["Si", 0.5009, 0.8335, 0.5341], ["Si", 0.4997, 0.3327, 0.5341], ["Si", 0.6675, 0.6677, 0.534], ["Si", 0.8334, 0.0001, 0.5331], ["Si", 0.6685, 0.1669, 0.5335], ["Si", 0.8322, 0.4983, 0.5337], ["Si", 1.0, 0.8323, 0.5331], ["Si", 0.9999, 0.3333, 0.5347], ["C", 0.1667, 0.5, 0.5203], ["C", 0.3333, 0.8333, 0.5203], ["C", 0.1667, 1.0, 0.5203], ["C", 0.3333, 0.3333, 0.5203], ["C", 0.5, 0.6667, 0.5203], ["C", 0.5, 0.1667, 0.5203], ["C", 0.6667, 0.5, 0.5203], ["C", 0.8333, 0.8333, 0.5203], ["C", 0.6667, 1.0, 0.5203], ["C", 0.8333, 0.3333, 0.5203], ["C", 0.0, 0.6667, 0.5203], ["C", 0.0, 0.1667, 0.5203], ["Si", 0.1667, 0.5, 0.4797], ["Si", 0.3333, 0.8333, 0.4797], ["Si", 0.1667, 1.0, 0.4797], ["Si", 0.3333, 0.3333, 0.4797], ["Si", 0.5, 0.6667, 0.4797], ["Si", 0.5, 0.1667, 0.4797], ["Si", 0.6667, 0.5, 0.4797], ["Si", 0.8333, 0.8333, 0.4797], ["Si", 0.6667, 1.0, 0.4797], ["Si", 0.8333, 0.3333, 0.4797], ["Si", 0.0, 0.6667, 0.4797], ["Si", 0.0, 0.1667, 0.4797], ["C", 0.1667, 0.6667, 0.4662], ["C", 0.3333, 0.0, 0.4662], ["C", 0.1667, 0.1667, 0.4662], ["C", 0.3333, 0.5, 0.4662], ["C", 0.5, 0.8333, 0.4662], ["C", 0.5, 0.3333, 0.4662], ["C", 0.6667, 0.6667, 0.4662], ["C", 0.8333, 0.0, 0.4662], ["C", 0.6667, 0.1667, 0.4662], ["C", 0.8333, 0.5, 0.4662], ["C", 0.0, 0.8333, 0.4662], ["C", 0.0, 0.3333, 0.4662], ["Si", 0.1667, 0.6667, 0.4257], ["Si", 0.3333, 0.0, 0.4257], ["Si", 0.1667, 0.1667, 0.4257], ["Si", 0.3333, 0.5, 0.4257], ["Si", 0.5, 0.8333, 0.4257], ["Si", 0.5, 0.3333, 0.4257], ["Si", 0.6667, 0.6667, 0.4257], ["Si", 0.8333, 0.0, 0.4257], ["Si", 0.6667, 0.1667, 0.4257], ["Si", 0.8333, 0.5, 0.4257], ["Si", 0.0, 0.8333, 0.4257], ["Si", 0.0, 0.3333, 0.4257], ["C", 1.0, 0.5, 0.4123], ["C", 0.1667, 0.8333, 0.4123], ["C", 0.0, 0.0, 0.4123], ["C", 0.1667, 0.3333, 0.4123], ["C", 0.3333, 0.6667, 0.4123], ["C", 0.3333, 0.1667, 0.4123], ["C", 0.5, 0.5, 0.4123], ["C", 0.6667, 0.8333, 0.4123], ["C", 0.5, 1.0, 0.4123], ["C", 0.6667, 0.3333, 0.4123], ["C", 0.8333, 0.6667, 0.4123], ["C", 0.8333, 0.1667, 0.4123], ["Si", 1.0, 0.5, 0.3717], ["Si", 0.1667, 0.8333, 0.3717], ["Si", 0.0, 0.0, 0.3717], ["Si", 0.1667, 0.3333, 0.3717], ["Si", 0.3333, 0.6667, 0.3717], ["Si", 0.3333, 0.1667, 0.3717], ["Si", 0.5, 0.5, 0.3717], ["Si", 0.6667, 0.8333, 0.3717], ["Si", 0.5, 1.0, 0.3717], ["Si", 0.6667, 0.3333, 0.3717], ["Si", 0.8333, 0.6667, 0.3717], ["Si", 0.8333, 0.1667, 0.3717], ["C", 0.1667, 0.6667, 0.3582], ["C", 0.3333, 0.0, 0.3582], ["C", 0.1667, 0.1667, 0.3582], ["C", 0.3333, 0.5, 0.3582], ["C", 0.5, 0.8333, 0.3582], ["C", 0.5, 0.3333, 0.3582], ["C", 0.6667, 0.6667, 0.3582], ["C", 0.8333, 0.0, 0.3582], ["C", 0.6667, 0.1667, 0.3582], ["C", 0.8333, 0.5, 0.3582], ["C", 0.0, 0.8333, 0.3582], ["C", 0.0, 0.3333, 0.3582], ["H", 0.1667, 0.6667, 0.3353], ["H", 0.3333, 0.0, 0.3353], ["H", 0.1667, 0.1667, 0.3353], ["H", 0.3333, 0.5, 0.3353], ["H", 0.5, 0.8333, 0.3353], ["H", 0.5, 0.3333, 0.3353], ["H", 0.6667, 0.6667, 0.3353], ["H", 0.8333, 0.0, 0.3353], ["H", 0.6667, 0.1667, 0.3353], ["H", 0.8333, 0.5, 0.3353], ["H", 0.0, 0.8333, 0.3353], ["H", 0.0, 0.3333, 0.3353], ["Si", 0.9987, 0.4957, 0.0001], ["Si", 0.1656, 0.832, 0.0019], ["Si", 0.9953, 0.9925, 0.9998], ["Si", 0.1578, 0.3295, 0.0], ["Si", 0.3296, 0.6728, 0.0011], ["Si", 0.3324, 0.1703, 0.9997], ["Si", 0.493, 0.4937, 0.9993], ["Si", 0.6606, 0.8284, 0.0007], ["Si", 0.5033, 0.0055, 0.0003], ["Si", 0.6649, 0.3335, 0.9993], ["Si", 0.8358, 0.6701, 0.9997], ["Si", 0.824, 0.1602, 0.0016], ["C", 0.1613, 0.6636, 0.0148], ["C", 0.3334, 0.0025, 0.0126], ["C", 0.1622, 0.1642, 0.0125], ["C", 0.3286, 0.5006, 0.0121], ["C", 0.4987, 0.8355, 0.014], ["C", 0.4994, 0.3328, 0.0137], ["C", 0.663, 0.6616, 0.0125], ["C", 0.8303, 0.9954, 0.0134], ["C", 0.6646, 0.17, 0.0149], ["C", 0.8327, 0.5003, 0.0118], ["C", 0.0002, 0.8325, 0.0147], ["C", 0.9935, 0.3284, 0.014], ["Si", 0.1652, 0.6656, 0.0546], ["Si", 0.3339, 0.0011, 0.0537], ["Si", 0.1655, 0.1658, 0.0536], ["Si", 0.3325, 0.5003, 0.0535], ["Si", 0.4999, 0.834, 0.0542], ["Si", 0.5004, 0.3332, 0.0539], ["Si", 0.6658, 0.665, 0.0535], ["Si", 0.833, 0.999, 0.0539], ["Si", 0.6661, 0.1676, 0.0545], ["Si", 0.8332, 0.5, 0.0534], ["Si", 1.0, 0.8331, 0.0544], ["Si", 0.9987, 0.3323, 0.0542], ["C", 0.1667, 0.5, 0.0674], ["C", 0.3333, 0.8333, 0.0674], ["C", 0.1667, 1.0, 0.0674], ["C", 0.3333, 0.3333, 0.0674], ["C", 0.5, 0.6667, 0.0674], ["C", 0.5, 0.1667, 0.0674], ["C", 0.6667, 0.5, 0.0674], ["C", 0.8333, 0.8333, 0.0674], ["C", 0.6667, 1.0, 0.0674], ["C", 0.8333, 0.3333, 0.0674], ["C", 0.0, 0.6667, 0.0674], ["C", 0.0, 0.1667, 0.0674], ["Si", 0.1667, 0.5, 0.108], ["Si", 0.3333, 0.8333, 0.108], ["Si", 0.1667, 1.0, 0.108], ["Si", 0.3333, 0.3333, 0.108], ["Si", 0.5, 0.6667, 0.108], ["Si", 0.5, 0.1667, 0.108], ["Si", 0.6667, 0.5, 0.108], ["Si", 0.8333, 0.8333, 0.108], ["Si", 0.6667, 1.0, 0.108], ["Si", 0.8333, 0.3333, 0.108], ["Si", 0.0, 0.6667, 0.108], ["Si", 0.0, 0.1667, 0.108], ["C", 0.1667, 0.6667, 0.1215], ["C", 0.3333, 0.0, 0.1215], ["C", 0.1667, 0.1667, 0.1215], ["C", 0.3333, 0.5, 0.1215], ["C", 0.5, 0.8333, 0.1215], ["C", 0.5, 0.3333, 0.1215], ["C", 0.6667, 0.6667, 0.1215], ["C", 0.8333, 0.0, 0.1215], ["C", 0.6667, 0.1667, 0.1215], ["C", 0.8333, 0.5, 0.1215], ["C", 0.0, 0.8333, 0.1215], ["C", 0.0, 0.3333, 0.1215], ["Si", 0.1667, 0.6667, 0.162], ["Si", 0.3333, 0.0, 0.162], ["Si", 0.1667, 0.1667, 0.162], ["Si", 0.3333, 0.5, 0.162], ["Si", 0.5, 0.8333, 0.162], ["Si", 0.5, 0.3333, 0.162], ["Si", 0.6667, 0.6667, 0.162], ["Si", 0.8333, 0.0, 0.162], ["Si", 0.6667, 0.1667, 0.162], ["Si", 0.8333, 0.5, 0.162], ["Si", 0.0, 0.8333, 0.162], ["Si", 0.0, 0.3333, 0.162], ["C", 1.0, 0.5, 0.1754], ["C", 0.1667, 0.8333, 0.1754], ["C", 0.0, 0.0, 0.1754], ["C", 0.1667, 0.3333, 0.1754], ["C", 0.3333, 0.6667, 0.1754], ["C", 0.3333, 0.1667, 0.1754], ["C", 0.5, 0.5, 0.1754], ["C", 0.6667, 0.8333, 0.1754], ["C", 0.5, 1.0, 0.1754], ["C", 0.6667, 0.3333, 0.1754], ["C", 0.8333, 0.6667, 0.1754], ["C", 0.8333, 0.1667, 0.1754], ["Si", 1.0, 0.5, 0.216], ["Si", 0.1667, 0.8333, 0.216], ["Si", 0.0, 0.0, 0.216], ["Si", 0.1667, 0.3333, 0.216], ["Si", 0.3333, 0.6667, 0.216], ["Si", 0.3333, 0.1667, 0.216], ["Si", 0.5, 0.5, 0.216], ["Si", 0.6667, 0.8333, 0.216], ["Si", 0.5, 1.0, 0.216], ["Si", 0.6667, 0.3333, 0.216], ["Si", 0.8333, 0.6667, 0.216], ["Si", 0.8333, 0.1667, 0.216], ["C", 0.1667, 0.6667, 0.2295], ["C", 0.3333, 0.0, 0.2295], ["C", 0.1667, 0.1667, 0.2295], ["C", 0.3333, 0.5, 0.2295], ["C", 0.5, 0.8333, 0.2295], ["C", 0.5, 0.3333, 0.2295], ["C", 0.6667, 0.6667, 0.2295], ["C", 0.8333, 0.0, 0.2295], ["C", 0.6667, 0.1667, 0.2295], ["C", 0.8333, 0.5, 0.2295], ["C", 0.0, 0.8333, 0.2295], ["C", 0.0, 0.3333, 0.2295], ["H", 0.1667, 0.6667, 0.2525], ["H", 0.3333, 0.0, 0.2525], ["H", 0.1667, 0.1667, 0.2525], ["H", 0.3333, 0.5, 0.2525], ["H", 0.5, 0.8333, 0.2525], ["H", 0.5, 0.3333, 0.2525], ["H", 0.6667, 0.6667, 0.2525], ["H", 0.8333, 0.0, 0.2525], ["H", 0.6667, 0.1667, 0.2525], ["H", 0.8333, 0.5, 0.2525], ["H", 0.0, 0.8333, 0.2525], ["H", 0.0, 0.3333, 0.2525], ["O", 0.1274, 0.2973, 0.814], ["Si", 0.0146, 0.0695, 0.6781], ["O", 0.508, 0.6642, 0.6646], ["O", 0.9562, 0.8289, 0.9215], ["O", 0.6334, 0.381, 0.9139], ["B", 0.9374, 0.8282, 0.9507], ["O", 0.0542, 0.7235, 0.8499], ["B", 0.8144, 0.2132, 0.9103], ["O", 0.1151, 0.9991, 0.6669], ["O", 0.4385, 0.2369, 0.8722], ["B", 0.9014, 0.5739, 0.6363], ["O", 0.9465, 0.2873, 0.9224], ["O", 0.0107, 0.4829, 0.9648], ["O", 0.8523, 0.9916, 0.664], ["B", 0.5093, 0.5582, 0.7511], ["B", 0.1481, 0.065, 0.726], ["B", 0.4932, 0.1337, 0.8118], ["O", 0.984, 0.9591, 0.9649], ["O", 0.0419, 0.6494, 0.7551], ["B", 0.9836, 0.7252, 0.8256], ["O", 0.1941, 0.4992, 0.9225], ["O", 0.5428, 0.7585, 0.8651], ["Si", 0.3941, 0.8512, 0.7939], ["Si", 0.6156, 0.6564, 0.8619], ["O", 0.6042, 0.63, 0.8275], ["O", 0.1921, 0.3481, 0.6233], ["B", 0.2447, 0.9068, 0.708], ["Si", 0.1751, 0.6163, 0.7564], ["B", 0.3788, 0.2894, 0.7473], ["O", 0.6273, 0.647, 0.7345], ["Si", 0.3924, 0.7166, 0.6576], ["O", 0.1353, 0.3218, 0.9649], ["Si", 0.4912, 0.3624, 0.8964], ["O", 0.465, 0.0243, 0.7925], ["B", 0.7107, 0.5911, 0.7256], ["O", 0.6574, 0.9723, 0.931], ["O", 0.7577, 0.8363, 0.7915], ["O", 0.5121, 0.0311, 0.6204], ["O", 0.0914, 0.2344, 0.6671], ["O", 0.5167, 0.5084, 0.6218], ["O", 0.8776, 0.5597, 0.6649], ["O", 0.3762, 0.0125, 0.6972], ["O", 0.1371, 0.4895, 0.7793], ["O", 0.8313, 0.127, 0.6236], ["O", 0.3496, 0.6897, 0.6238], ["O", 0.7345, 0.3361, 0.7717], ["Si", 0.5018, 0.5142, 0.656], ["Si", 0.0676, 0.3963, 0.9443], ["B", 0.2745, 0.6429, 0.9184], ["O", 0.5257, 0.5068, 0.8792], ["O", 0.9137, 0.0037, 0.8885], ["O", 0.6951, 0.2053, 0.9265], ["Si", 0.183, 0.6857, 0.8427], ["O", 0.3018, 0.1387, 0.6223], ["B", 0.4653, 0.007, 0.6768], ["O", 0.5291, 0.0288, 0.9656], ["O", 0.8837, 0.3157, 0.8068], ["O", 0.9341, 0.8194, 0.8201], ["O", 0.1619, 0.9451, 0.7235], ["O", 0.2602, 0.7896, 0.8156], ["O", 0.7938, 0.1408, 0.9674], ["O", 0.3801, 0.1367, 0.8252], ["B", 0.7721, 0.572, 0.6791], ["B", 0.1204, 0.2303, 0.8395], ["O", 0.2455, 0.6115, 0.6752], ["O", 0.8484, 0.6507, 0.6216], ["B", 0.6629, 0.8539, 0.9388], ["O", 0.8604, 0.6973, 0.9649], ["O", 0.635, 0.2356, 0.817], ["O", 0.7041, 0.8683, 0.6231], ["O", 0.6638, 0.3404, 0.9637], ["B", 0.8667, 0.8063, 0.794], ["O", 0.9693, 0.6299, 0.8037], ["Si", 0.153, 0.9959, 0.6339], ["O", 0.2424, 0.179, 0.7423], ["Si", 0.5925, 0.7226, 0.8009], ["O", 0.6513, 0.2928, 0.623], ["O", 0.4657, 0.4608, 0.9645], ["O", 0.3393, 0.1984, 0.9648], ["Si", 0.0595, 0.4032, 0.8085], ["O", 0.9046, 0.7547, 0.7705], ["O", 0.5626, 0.1404, 0.6649], ["B", 0.5791, 0.1576, 0.636], ["O", 0.4879, 0.2683, 0.7589], ["O", 0.8074, 0.6512, 0.7036], ["O", 0.3168, 0.7039, 0.9669], ["O", 0.0157, 0.9979, 0.6188], ["O", 0.1941, 0.5654, 0.7247], ["O", 0.2279, 0.2075, 0.8491], ["B", 0.9716, 0.6757, 0.7758], ["O", 0.644, 0.808, 0.9665], ["B", 0.421, 0.7317, 0.8794], ["B", 0.3505, 0.1963, 0.8484], ["O", 0.6985, 0.7834, 0.9192], ["O", 0.373, 0.3244, 0.9215], ["O", 0.0006, 0.1984, 0.8558], ["O", 0.9785, 0.5173, 0.6233], ["O", 0.1724, 0.8244, 0.9667], ["O", 0.4104, 0.6967, 0.9075], ["O", 0.3261, 0.7667, 0.7639], ["O", 0.343, 0.3811, 0.6643], ["B", 0.7993, 0.9968, 0.6371], ["O", 0.6292, 0.4984, 0.6706], ["O", 0.3033, 0.7309, 0.8673], ["O", 0.0318, 0.0654, 0.7125], ["O", 0.4946, 0.6, 0.7776], ["O", 0.5141, 0.8152, 0.8063], ["O", 0.6974, 0.468, 0.7375], ["B", 0.2105, 0.3233, 0.6516], ["O", 0.1938, 0.7647, 0.7031], ["O", 0.1163, 0.516, 0.8355], ["O", 0.8002, 0.1479, 0.8851], ["O", 0.4066, 0.4256, 0.7413], ["O", 0.1631, 0.8564, 0.6225], ["O", 0.461, 0.8819, 0.6685], ["B", 0.2363, 0.7578, 0.9532], ["B", 0.2103, 0.6469, 0.7009], ["B", 0.7512, 0.2939, 0.7985], ["O", 0.2208, 0.734, 0.9248], ["B", 0.3913, 0.3287, 0.9506], ["O", 0.7831, 0.7331, 0.8724], ["B", 0.9071, 0.1157, 0.8764], ["B", 0.6644, 0.3144, 0.9352], ["Si", 0.8431, 0.8399, 0.9], ["B", 0.6358, 0.356, 0.7564], ["B", 0.6619, 0.0716, 0.9513]]}, "definitions": "The barrier for holes is the channel's valence edge less the insulator's, and that for electrons is the insulator's conduction edge less the channel's. By our own rule, the glass's valence edge passes over one filled level for every 20 anions, which in oxides usually puts it 0.2 to 0.7 eV under the highest, and with nitrogen can put it further. Its conduction edge passes over up to as many empty levels that are spread over fewer than ten atoms.", "run_times": ["r²SCAN and HSE06 on the channel's crystal (8 atoms): 8 s on 16 vCPUs (Intel Xeon).", "melt, quench and vibrations of the glass with PET-MAD, 6 runs (122 atoms): 3,796 to 4,009 s each on 4 vCPUs (AMD EPYC).", "r²SCAN relaxation of the glass in the DFT code, 6 runs (122 atoms): 417 to 1,192 s each on 16 vCPUs (AMD EPYC, Intel Xeon).", "levels of the glass in the DFT code, once with HSE06 and twice with dielectric-dependent PBE0, 6 runs (122 atoms): 204 to 392 s each on 16 vCPUs (AMD EPYC).", "melt and quench of the insulator on the channel with PET-MAD, 10 runs (294 atoms): 834 to 2,207 s each on 16 vCPUs (AMD EPYC, Intel Xeon).", "r²SCAN relaxation of the stack in the DFT code, 10 runs (390 atoms): 211 to 672 s each on 16 vCPUs (AMD EPYC, Intel Xeon)."]}